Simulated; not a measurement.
{"formula": "Ce3Ni2B2N3", "space_group": "I4/mmm", "property": "a calculation that gave no result", "of": {"calculation": "magnetocrystalline anisotropy", "settings": {"functional": "r2SCAN", "self-consistent": false}}, "method": {"name": "magnetocrystalline anisotropy, for the crystal as relaxed in r²SCAN", "program": "dft"}, "notes": ["The remaining notes are on the crystal's structure and ground state.", "r²SCAN leaves the 4f electron of trivalent Ce at the Fermi level, which can make an insulator a metal. A partly filled 4f shell has several states in r²SCAN, and a calculation can end in one that is up to 0.1 eV per atom above the lowest.", "r²SCAN can give a metal moments that are too large, or that the real one lacks, and can choose the wrong order."], "caution": "The crystal's structure or ground state is in some doubt; see the notes after the results.", "structure": {"cell": {"a": 3.577, "c": 20.243}, "sites": [["Ce", "2a", 0, 0, 0], ["Ce", "4e", 0, 0, 0.3724], ["Ni", "4d", 0, 0.5, 0.25], ["B", "4e", 0, 0, 0.1923], ["N", "2b", 0, 0, 0.5], ["N", "4e", 0, 0, 0.1198]], "relaxed_in": "r²SCAN", "starting_structure": "a calculated one from the Materials Project"}, "ground_state": {"method": "r²SCAN", "program": "dft", "energy_above_hull_meV_per_atom": 0, "magnetic_order": "ferromagnetic", "kind_of_order_is_decided_in_this_method": false}, "notes_on_the_results": {"notes": ["The anisotropy is not settled, since the spins' response to spin–orbit coupling could not be solved.", "The remaining notes are on the crystal's structure and ground state.", "The magnetic order is undecided, since the lowest states are too close to rank with confidence."]}, "run_times": {"this_calculation": ["r²SCAN single point with force-theorem magnetic anisotropy, stopped by an error (10 atoms, 288 k-points, spin-polarised): 32 s on 16 vCPUs (AMD EPYC)."]}}